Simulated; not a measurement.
{"formula": "C20H22CdN8O6", "space_group": "P-1", "property": "band gap", "method": {"name": "HSE06, without phonons or spin–orbit coupling, but for the values that name the coupling", "program": "dft", "known_error": "In our tests on 150 semiconductors to which it gave 1 to 4 eV, HSE06 missed the measured gap by 0.3 eV on average, and was up to about 1 eV too narrow in ionic ones."}, "notes": ["Coordinates of k are in the reciprocal axes of the conventional cell."], "values": {"band_gap_eV": 2.84, "gap_type": "indirect", "valence_top_at": "zone-boundary point k = (0, 0.5, 0)", "conduction_bottom_at": "zone-boundary point k = (0.5, 0.5, 0.5)", "least_direct_gap_eV": 2.91, "least_direct_gap_at": "zone-boundary point k = (0.5, 0.5, 0.5)", "band_gap_with_spin_orbit_eV": 2.84}, "structure": {"cell": {"a": 5.572, "b": 9.634, "c": 11.041, "alpha": 69.09, "beta": 79.4, "gamma": 83.13}, "sites": [["Cd", "1a", 0, 0, 0], ["C", "2i", 0.0161, 0.6035, 0.2054], ["C", "2i", 0.0426, 0.5357, 0.7075], ["C", "2i", 0.0939, 0.3929, 0.3941], ["C", "2i", 0.1643, 0.1201, 0.2013], ["C", "2i", 0.2129, 0.6735, 0.2185], ["C", "2i", 0.2949, 0.4578, 0.4061], ["C", "2i", 0.3538, 0.5967, 0.3188], ["C", "2i", 0.4508, 0.3161, 0.1153], ["C", "2i", 0.4668, 0.8666, 0.1337], ["C", "2i", 0.4768, 0.1151, 0.3283], ["O", "2i", 0.0601, 0.1658, 0.1019], ["O", "2i", 0.1443, 0.1931, 0.5807], ["O", "2i", 0.1521, 0.8051, 0.5229], ["N", "2i", 0.0254, 0.2516, 0.4895], ["N", "2i", 0.2647, 0.8146, 0.1322], ["N", "2i", 0.3464, 0.1859, 0.2171], ["N", "2i", 0.3539, 0.0797, 0.8681], ["H", "2i", 0.0865, 0.3392, 0.8746], ["H", "2i", 0.1095, 0.0197, 0.2846], ["H", "2i", 0.1932, 0.5909, 0.7165], ["H", "2i", 0.3406, 0.3548, 0.0365], ["H", "2i", 0.3433, 0.9287, 0.7049], ["H", "2i", 0.4016, 0.3976, 0.4834], ["H", "2i", 0.3744, 0.0235, 0.3999], ["H", "2i", 0.3613, 0.7125, 0.922], ["H", "2i", 0.451, 0.4039, 0.1564], ["H", "2i", 0.5089, 0.6494, 0.3268], ["H", "2i", 0.4998, 0.1957, 0.3731]], "relaxed_in": "r²SCAN+rVV10", "starting_structure": "a measured one from the Crystallography Open Database"}, "ground_state": {"method": "r²SCAN+rVV10", "program": "dft", "energy_above_hull_meV_per_atom": 315, "band_gap_eV": 2.12, "magnetic_order": "none"}, "notes_on_the_results": {"notes": ["Spin–orbit coupling doesn't change the gap in r²SCAN on this structure, and so is taken not to change HSE06's.", "The remaining notes are on the crystal's structure and ground state.", "Its volume ends 7% smaller than in the measured structure from which it began. The calculation leaves out thermal and zero-point expansion."]}, "run_times": {"this_property": ["HSE06 single point with band energies (57 atoms, 24 k-points, bands at 4 k-points): 54 s on 32 vCPUs (AMD EPYC).", "r²SCAN single point, 2 runs (57 atoms): 13 s (24 k-points) and 22 s (72 k-points) on 16 vCPUs (AMD EPYC).", "r²SCAN single point with band energies, 3 runs (57 atoms, 24 k-points): from 13 s (bands at 15 k-points) to 23 s (bands at 82 k-points) on 16 vCPUs (AMD EPYC), summing to 52 s.", "r²SCAN+SOC single point with band energies (57 atoms, 24 k-points, with a search for the band edges over many further k-points): 37 s on 16 vCPUs (AMD EPYC).", "Together these used 62 vCPU-minutes.", "Of these, the runs added for a study of the band edges with spin–orbit coupling (methods run: r²SCAN, r²SCAN+SOC) used 33 vCPU-minutes.", "A calculation may also rest on runs that weren't added for it."]}}